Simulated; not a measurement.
{"material": "amorphous La₀.₇Y₀.₃O₁.₂₉N₀.₁₄ on 4H-SiC", "family": "amorphous insulators on GaN and silicon carbide", "design": {"channel": "4H-SiC", "host": "La", "guest": "Y", "share": 0.3, "nitrogen": 0.1}, "what": "one periodic stack of partly crystallised La₀.₇Y₀.₃O₁.₂₉N₀.₁₄ and 4H-SiC(0001), with two interfaces", "formula": "La25Y11C120H24N6O57Si120", "method": "Quenched from the melt with the learned potential PET-MAD, and partly relaxed in r²SCAN with the channel's inner planes held. The barriers use this stack's line-up, HSE06 edges for the channel, and dielectric-dependent PBE0 edges for the vibrating glass. The channel is two mirrored halves, whose backs are capped with hydrogen and face each other across a gap.", "check_against_measurements": {"summary": "Barriers for holes were compared with 18 photoemission values from three groups, mostly of simple oxides on GaN. A change of insulator within one group's values was 0.63 eV off, against 1.03 eV for predicting no change, but among the metal oxides alone it was hardly better than predicting no change. Barriers for electrons failed the same check (1.6 eV off, no better than no change), and oxynitrides, the interface's own dipole and the other properties are unchecked.", "properties": {"barrier for holes": {"bar": "missed, with an error in a change of 0.63 eV, where 0.5 was allowed and predicting no change gives 1.03", "least_change_taken_as_resolved": "0.65 eV"}}, "failed": {"barrier for electrons": "an error in a change of 1.63 eV, against a bar of 0.50 and 1.60 for predicting no change"}}, "known_limit": "Against 12 measured cases on GaN and SiC, ten of this method's conduction edges were within about 0.8 eV, as often high as low. MgO's was about 3 eV too low, and that of an oxide of Al and Ti 1.5 eV too high. So a change in the barrier for electrons between insulators was no better than predicting none.", "caveats": ["By our own rule, a cell is partly crystallised if its cations' strongest Bragg peak is over half a perfect crystal's. Glassy ones have 0.15 to 0.4 of it, and some lie between.", "The hybrid's gaps of these glasses can miss those of real films by about 2 eV either way. Silica's is 9.9 eV against a measured 8.9 (Afanas'ev and Stesmans, 2000), and MgO's barriers on GaN are 2.3 eV for holes and 0.1 for electrons, against a measured 1.2 and 2.8 (Supardan and colleagues, 2019)."], "caution": "Some of these results are doubtful; see the notes after them.", "quench_ps": 13.8, "partly_crystallised": true, "strongest_bragg_peak_of_the_cations": 0.646, "barriers_ev": {"electrons": 0.08, "holes": 0.426}, "r2scan_gap_at_one_k_point_ev": 1.453, "largest_force_left_ev_angstrom": 0.144, "structure_from_learned_potential": {"lattice_angstrom": [[9.228, 5.328, 0.0], [-9.228, 5.328, 0.0], [0.0, 0.0, 46.092]], "sites_fractional": [["Si", 0.0038, 0.496, 0.5945], ["Si", 0.1611, 0.8279, 0.5958], ["Si", 0.9937, 0.0009, 0.5977], ["Si", 0.1729, 0.335, 0.5949], ["Si", 0.3311, 0.6656, 0.5943], ["Si", 0.3347, 0.1694, 0.5963], ["Si", 0.5061, 0.5083, 0.5961], ["Si", 0.661, 0.839, 0.5935], ["Si", 0.4972, 0.0013, 0.5941], ["Si", 0.6706, 0.3425, 0.595], ["Si", 0.837, 0.6694, 0.5947], ["Si", 0.8238, 0.1645, 0.5941], ["C", 0.1654, 0.6653, 0.5806], ["C", 0.3292, 0.9995, 0.5819], ["C", 0.1662, 0.1654, 0.582], ["C", 0.3366, 0.5022, 0.5808], ["C", 0.4951, 0.8344, 0.5798], ["C", 0.5008, 0.3375, 0.5818], ["C", 0.6691, 0.6724, 0.5811], ["C", 0.8303, 0.0018, 0.5806], ["C", 0.6623, 0.1705, 0.5804], ["C", 0.8385, 0.5028, 0.5807], ["C", 0.0007, 0.8375, 0.5812], ["C", 0.0001, 0.3288, 0.5811], ["Si", 0.1662, 0.6666, 0.54], ["Si", 0.332, 0.9999, 0.5406], ["Si", 0.1663, 0.1658, 0.5408], ["Si", 0.3342, 0.5002, 0.5402], ["Si", 0.499, 0.8334, 0.5396], ["Si", 0.4997, 0.3339, 0.5407], ["Si", 0.6677, 0.6676, 0.5403], ["Si", 0.8334, 0.0003, 0.5402], ["Si", 0.6658, 0.1675, 0.5399], ["Si", 0.8345, 0.5011, 0.5401], ["Si", 0.9998, 0.834, 0.5406], ["Si", 0.0, 0.3322, 0.5402], ["C", 0.1667, 0.5, 0.5264], ["C", 0.3333, 0.8333, 0.5264], ["C", 0.1667, 1.0, 0.5264], ["C", 0.3333, 0.3333, 0.5264], ["C", 0.5, 0.6667, 0.5264], ["C", 0.5, 0.1667, 0.5264], ["C", 0.6667, 0.5, 0.5264], ["C", 0.8333, 0.8333, 0.5264], ["C", 0.6667, 1.0, 0.5264], ["C", 0.8333, 0.3333, 0.5264], ["C", 0.0, 0.6667, 0.5264], ["C", 0.0, 0.1667, 0.5264], ["Si", 0.1667, 0.5, 0.4853], ["Si", 0.3333, 0.8333, 0.4853], ["Si", 0.1667, 1.0, 0.4853], ["Si", 0.3333, 0.3333, 0.4853], ["Si", 0.5, 0.6667, 0.4853], ["Si", 0.5, 0.1667, 0.4853], ["Si", 0.6667, 0.5, 0.4853], ["Si", 0.8333, 0.8333, 0.4853], ["Si", 0.6667, 1.0, 0.4853], ["Si", 0.8333, 0.3333, 0.4853], ["Si", 0.0, 0.6667, 0.4853], ["Si", 0.0, 0.1667, 0.4853], ["C", 0.1667, 0.6667, 0.4716], ["C", 0.3333, 0.0, 0.4716], ["C", 0.1667, 0.1667, 0.4716], ["C", 0.3333, 0.5, 0.4716], ["C", 0.5, 0.8333, 0.4716], ["C", 0.5, 0.3333, 0.4716], ["C", 0.6667, 0.6667, 0.4716], ["C", 0.8333, 0.0, 0.4716], ["C", 0.6667, 0.1667, 0.4716], ["C", 0.8333, 0.5, 0.4716], ["C", 0.0, 0.8333, 0.4716], ["C", 0.0, 0.3333, 0.4716], ["Si", 0.1667, 0.6667, 0.4307], ["Si", 0.3333, 0.0, 0.4307], ["Si", 0.1667, 0.1667, 0.4307], ["Si", 0.3333, 0.5, 0.4307], ["Si", 0.5, 0.8333, 0.4307], ["Si", 0.5, 0.3333, 0.4307], ["Si", 0.6667, 0.6667, 0.4307], ["Si", 0.8333, 0.0, 0.4307], ["Si", 0.6667, 0.1667, 0.4307], ["Si", 0.8333, 0.5, 0.4307], ["Si", 0.0, 0.8333, 0.4307], ["Si", 0.0, 0.3333, 0.4307], ["C", 1.0, 0.5, 0.4171], ["C", 0.1667, 0.8333, 0.4171], ["C", 0.0, 0.0, 0.4171], ["C", 0.1667, 0.3333, 0.4171], ["C", 0.3333, 0.6667, 0.4171], ["C", 0.3333, 0.1667, 0.4171], ["C", 0.5, 0.5, 0.4171], ["C", 0.6667, 0.8333, 0.4171], ["C", 0.5, 1.0, 0.4171], ["C", 0.6667, 0.3333, 0.4171], ["C", 0.8333, 0.6667, 0.4171], ["C", 0.8333, 0.1667, 0.4171], ["Si", 1.0, 0.5, 0.376], ["Si", 0.1667, 0.8333, 0.376], ["Si", 0.0, 0.0, 0.376], ["Si", 0.1667, 0.3333, 0.376], ["Si", 0.3333, 0.6667, 0.376], ["Si", 0.3333, 0.1667, 0.376], ["Si", 0.5, 0.5, 0.376], ["Si", 0.6667, 0.8333, 0.376], ["Si", 0.5, 1.0, 0.376], ["Si", 0.6667, 0.3333, 0.376], ["Si", 0.8333, 0.6667, 0.376], ["Si", 0.8333, 0.1667, 0.376], ["C", 0.1667, 0.6667, 0.3624], ["C", 0.3333, 0.0, 0.3624], ["C", 0.1667, 0.1667, 0.3624], ["C", 0.3333, 0.5, 0.3624], ["C", 0.5, 0.8333, 0.3624], ["C", 0.5, 0.3333, 0.3624], ["C", 0.6667, 0.6667, 0.3624], ["C", 0.8333, 0.0, 0.3624], ["C", 0.6667, 0.1667, 0.3624], ["C", 0.8333, 0.5, 0.3624], ["C", 0.0, 0.8333, 0.3624], ["C", 0.0, 0.3333, 0.3624], ["H", 0.1667, 0.6667, 0.3391], ["H", 0.3333, 0.0, 0.3391], ["H", 0.1667, 0.1667, 0.3391], ["H", 0.3333, 0.5, 0.3391], ["H", 0.5, 0.8333, 0.3391], ["H", 0.5, 0.3333, 0.3391], ["H", 0.6667, 0.6667, 0.3391], ["H", 0.8333, 0.0, 0.3391], ["H", 0.6667, 0.1667, 0.3391], ["H", 0.8333, 0.5, 0.3391], ["H", 0.0, 0.8333, 0.3391], ["H", 0.0, 0.3333, 0.3391], ["Si", 0.9958, 0.5053, 0.0002], ["Si", 0.1672, 0.833, 0.005], ["Si", 0.0079, 0.003, 0.9992], ["Si", 0.1714, 0.3336, 0.9997], ["Si", 0.3312, 0.6659, 0.9995], ["Si", 0.3341, 0.1673, 0.0], ["Si", 0.5042, 0.5034, 0.9988], ["Si", 0.6728, 0.8368, 0.9988], ["Si", 0.5004, 0.9973, 0.9989], ["Si", 0.6652, 0.3324, 0.9994], ["Si", 0.8368, 0.673, 1.0], ["Si", 0.8381, 0.168, 0.9978], ["C", 0.1665, 0.6658, 0.0147], ["C", 0.3369, 0.0016, 0.014], ["C", 0.1696, 0.1681, 0.0142], ["C", 0.3364, 0.5017, 0.0132], ["C", 0.5016, 0.8327, 0.0128], ["C", 0.5004, 0.3345, 0.0133], ["C", 0.6685, 0.6695, 0.0134], ["C", 0.8387, 0.0029, 0.0128], ["C", 0.6683, 0.1657, 0.0122], ["C", 0.8293, 0.501, 0.014], ["C", 0.0023, 0.836, 0.0148], ["C", 0.0023, 0.3369, 0.0123], ["Si", 0.1666, 0.6662, 0.0554], ["Si", 0.3341, 0.0004, 0.055], ["Si", 0.167, 0.1671, 0.0547], ["Si", 0.3342, 0.5003, 0.0542], ["Si", 0.5007, 0.8332, 0.0541], ["Si", 0.5001, 0.334, 0.0543], ["Si", 0.6666, 0.667, 0.0543], ["Si", 0.8343, 0.0007, 0.054], ["Si", 0.6672, 0.1663, 0.0539], ["Si", 0.832, 0.4998, 0.0546], ["Si", 0.0001, 0.8338, 0.0553], ["Si", 0.0001, 0.3335, 0.0539], ["C", 0.1667, 0.5, 0.0682], ["C", 0.3333, 0.8333, 0.0682], ["C", 0.1667, 1.0, 0.0682], ["C", 0.3333, 0.3333, 0.0682], ["C", 0.5, 0.6667, 0.0682], ["C", 0.5, 0.1667, 0.0682], ["C", 0.6667, 0.5, 0.0682], ["C", 0.8333, 0.8333, 0.0682], ["C", 0.6667, 1.0, 0.0682], ["C", 0.8333, 0.3333, 0.0682], ["C", 0.0, 0.6667, 0.0682], ["C", 0.0, 0.1667, 0.0682], ["Si", 0.1667, 0.5, 0.1093], ["Si", 0.3333, 0.8333, 0.1093], ["Si", 0.1667, 1.0, 0.1093], ["Si", 0.3333, 0.3333, 0.1093], ["Si", 0.5, 0.6667, 0.1093], ["Si", 0.5, 0.1667, 0.1093], ["Si", 0.6667, 0.5, 0.1093], ["Si", 0.8333, 0.8333, 0.1093], ["Si", 0.6667, 1.0, 0.1093], ["Si", 0.8333, 0.3333, 0.1093], ["Si", 0.0, 0.6667, 0.1093], ["Si", 0.0, 0.1667, 0.1093], ["C", 0.1667, 0.6667, 0.1229], ["C", 0.3333, 0.0, 0.1229], ["C", 0.1667, 0.1667, 0.1229], ["C", 0.3333, 0.5, 0.1229], ["C", 0.5, 0.8333, 0.1229], ["C", 0.5, 0.3333, 0.1229], ["C", 0.6667, 0.6667, 0.1229], ["C", 0.8333, 0.0, 0.1229], ["C", 0.6667, 0.1667, 0.1229], ["C", 0.8333, 0.5, 0.1229], ["C", 0.0, 0.8333, 0.1229], ["C", 0.0, 0.3333, 0.1229], ["Si", 0.1667, 0.6667, 0.1639], ["Si", 0.3333, 0.0, 0.1639], ["Si", 0.1667, 0.1667, 0.1639], ["Si", 0.3333, 0.5, 0.1639], ["Si", 0.5, 0.8333, 0.1639], ["Si", 0.5, 0.3333, 0.1639], ["Si", 0.6667, 0.6667, 0.1639], ["Si", 0.8333, 0.0, 0.1639], ["Si", 0.6667, 0.1667, 0.1639], ["Si", 0.8333, 0.5, 0.1639], ["Si", 0.0, 0.8333, 0.1639], ["Si", 0.0, 0.3333, 0.1639], ["C", 1.0, 0.5, 0.1774], ["C", 0.1667, 0.8333, 0.1774], ["C", 0.0, 0.0, 0.1774], ["C", 0.1667, 0.3333, 0.1774], ["C", 0.3333, 0.6667, 0.1774], ["C", 0.3333, 0.1667, 0.1774], ["C", 0.5, 0.5, 0.1774], ["C", 0.6667, 0.8333, 0.1774], ["C", 0.5, 1.0, 0.1774], ["C", 0.6667, 0.3333, 0.1774], ["C", 0.8333, 0.6667, 0.1774], ["C", 0.8333, 0.1667, 0.1774], ["Si", 1.0, 0.5, 0.2185], ["Si", 0.1667, 0.8333, 0.2185], ["Si", 0.0, 0.0, 0.2185], ["Si", 0.1667, 0.3333, 0.2185], ["Si", 0.3333, 0.6667, 0.2185], ["Si", 0.3333, 0.1667, 0.2185], ["Si", 0.5, 0.5, 0.2185], ["Si", 0.6667, 0.8333, 0.2185], ["Si", 0.5, 1.0, 0.2185], ["Si", 0.6667, 0.3333, 0.2185], ["Si", 0.8333, 0.6667, 0.2185], ["Si", 0.8333, 0.1667, 0.2185], ["C", 0.1667, 0.6667, 0.2322], ["C", 0.3333, 0.0, 0.2322], ["C", 0.1667, 0.1667, 0.2322], ["C", 0.3333, 0.5, 0.2322], ["C", 0.5, 0.8333, 0.2322], ["C", 0.5, 0.3333, 0.2322], ["C", 0.6667, 0.6667, 0.2322], ["C", 0.8333, 0.0, 0.2322], ["C", 0.6667, 0.1667, 0.2322], ["C", 0.8333, 0.5, 0.2322], ["C", 0.0, 0.8333, 0.2322], ["C", 0.0, 0.3333, 0.2322], ["H", 0.1667, 0.6667, 0.2554], ["H", 0.3333, 0.0, 0.2554], ["H", 0.1667, 0.1667, 0.2554], ["H", 0.3333, 0.5, 0.2554], ["H", 0.5, 0.8333, 0.2554], ["H", 0.5, 0.3333, 0.2554], ["H", 0.6667, 0.6667, 0.2554], ["H", 0.8333, 0.0, 0.2554], ["H", 0.6667, 0.1667, 0.2554], ["H", 0.8333, 0.5, 0.2554], ["H", 0.0, 0.8333, 0.2554], ["H", 0.0, 0.3333, 0.2554], ["La", 0.0674, 0.4192, 0.9349], ["La", 0.4515, 0.8177, 0.6617], ["O", 0.8322, 0.3357, 0.682], ["O", 0.4875, 0.7222, 0.8558], ["O", 0.5133, 0.5071, 0.963], ["O", 0.05, 0.4512, 0.8551], ["O", 0.6879, 0.3678, 0.6298], ["La", 0.1623, 0.0509, 0.86], ["O", 0.6819, 0.8437, 0.9634], ["O", 0.3091, 0.4953, 0.8105], ["O", 0.8199, 0.4094, 0.9064], ["O", 0.4857, 0.9883, 0.9633], ["O", 0.6748, 0.177, 0.856], ["O", 0.4852, 0.7251, 0.7539], ["O", 0.1911, 0.3406, 0.6302], ["O", 0.3423, 0.1755, 0.6321], ["O", 0.044, 0.594, 0.7091], ["O", 0.6003, 0.1215, 0.7214], ["Y", 0.3675, 0.3711, 0.6622], ["La", 0.7278, 0.752, 0.8695], ["O", 0.3228, 0.2948, 0.8709], ["La", 0.3473, 0.275, 0.7986], ["La", 0.9126, 0.9945, 0.7951], ["O", 0.7691, 0.0424, 0.7608], ["O", 0.673, 0.9403, 0.905], ["La", 0.9319, 0.5686, 0.663], ["O", 0.3144, 0.6625, 0.9646], ["La", 0.4918, 0.7114, 0.9303], ["N", 0.0593, 0.6678, 0.7847], ["O", 0.308, 0.4809, 0.7008], ["N", 0.5975, 0.5453, 0.9013], ["O", 0.9613, 0.8847, 0.8951], ["Y", 0.8811, 0.9929, 0.9308], ["La", 0.0232, 0.6449, 0.875], ["La", 0.2606, 0.9254, 0.9386], ["O", 0.3709, 0.3349, 0.7498], ["O", 0.2921, 0.8647, 0.7455], ["O", 0.5792, 0.3875, 0.8157], ["O", 0.3313, 0.156, 0.965], ["La", 0.3832, 0.1258, 0.7246], ["La", 0.5935, 0.1961, 0.6642], ["O", 0.3273, 0.6625, 0.6293], ["N", 0.4816, 0.9176, 0.8061], ["La", 0.2954, 0.491, 0.8632], ["Y", 0.5264, 0.9513, 0.7575], ["La", 0.7984, 0.5881, 0.7982], ["Y", 0.2516, 0.8973, 0.7996], ["Y", 0.1554, 0.2532, 0.727], ["O", 0.9695, 0.1197, 0.8383], ["La", 0.2399, 0.616, 0.7341], ["La", 0.4348, 0.9329, 0.8655], ["La", 0.838, 0.2943, 0.7324], ["O", 0.0246, 0.0013, 0.9644], ["Y", 0.5037, 0.7209, 0.8066], ["N", 0.4252, 0.1032, 0.9062], ["La", 0.3535, 0.3201, 0.9288], ["O", 0.8069, 0.3448, 0.7878], ["O", 0.6362, 0.7711, 0.6889], ["O", 0.659, 0.329, 0.9638], ["O", 0.0118, 0.4788, 0.6294], ["O", 0.9351, 0.1655, 0.7074], ["Y", 0.1611, 0.9833, 0.66], ["O", 0.5321, 0.362, 0.6925], ["Y", 0.779, 0.7836, 0.6515], ["O", 0.1414, 0.0307, 0.8078], ["O", 0.0855, 0.3865, 0.7536], ["O", 0.8165, 0.6003, 0.851], ["La", 0.5514, 0.5512, 0.7259], ["O", 0.2138, 0.1731, 0.6885], ["O", 0.1879, 0.8335, 0.847], ["O", 0.2488, 0.7629, 0.9035], ["O", 0.9826, 0.2012, 0.9068], ["O", 0.1446, 0.8085, 0.6309], ["O", 0.5236, 0.5267, 0.6312], ["O", 0.4336, 0.1235, 0.7754], ["O", 0.1812, 0.33, 0.9645], ["O", 0.8497, 0.6941, 0.9654], ["O", 0.3997, 0.1178, 0.838], ["La", 0.813, 0.9223, 0.7231], ["La", 0.9824, 0.2405, 0.6584], ["N", 0.7826, 0.6921, 0.7503], ["O", 0.4958, 0.9992, 0.6293], ["O", 0.8444, 0.1687, 0.9621], ["La", 0.6523, 0.1542, 0.9281], ["La", 0.5797, 0.3483, 0.8684], ["La", 0.0256, 0.7755, 0.7354], ["O", 0.733, 0.7771, 0.8153], ["O", 0.3528, 0.9807, 0.6827], ["O", 0.9879, 0.5248, 0.9657], ["N", 0.9753, 0.9935, 0.6345], ["La", 0.0535, 0.4613, 0.8008], ["O", 0.9493, 0.8017, 0.6841], ["O", 0.7975, 0.1577, 0.6289], ["O", 0.2911, 0.4919, 0.9131], ["Y", 0.8912, 0.2223, 0.8671], ["Y", 0.6014, 0.1783, 0.8101], ["Y", 0.7372, 0.5235, 0.9364], ["O", 0.6427, 0.8429, 0.6286], ["O", 0.0534, 0.0242, 0.7454]]}, "structure_after_r2scan": {"lattice_angstrom": [[9.228, 5.328, 0.0], [-9.228, 5.328, 0.0], [0.0, 0.0, 46.092]], "sites_fractional": [["Si", 0.0054, 0.4948, 0.5943], ["Si", 0.1611, 0.8242, 0.5953], ["Si", 0.991, 0.9986, 0.5977], ["Si", 0.1716, 0.3329, 0.5951], ["Si", 0.3308, 0.6644, 0.5945], ["Si", 0.3326, 0.1656, 0.5963], ["Si", 0.5041, 0.5039, 0.5963], ["Si", 0.661, 0.8404, 0.5938], ["Si", 0.4966, 0.9994, 0.5945], ["Si", 0.6683, 0.3397, 0.5951], ["Si", 0.8359, 0.6677, 0.5854], ["Si", 0.8242, 0.1643, 0.5943], ["C", 0.1654, 0.6634, 0.5803], ["C", 0.3282, 0.9968, 0.582], ["C", 0.1645, 0.163, 0.5822], ["C", 0.3365, 0.5008, 0.5813], ["C", 0.495, 0.8329, 0.58], ["C", 0.4994, 0.3351, 0.582], ["C", 0.668, 0.6709, 0.5813], ["C", 0.8295, 0.0008, 0.5807], ["C", 0.662, 0.1696, 0.5807], ["C", 0.8374, 0.5005, 0.5805], ["C", 0.0007, 0.8361, 0.5807], ["C", 0.9998, 0.3277, 0.581], ["Si", 0.167, 0.6662, 0.54], ["Si", 0.3324, 0.9993, 0.5407], ["Si", 0.1658, 0.1657, 0.541], ["Si", 0.3337, 0.4994, 0.5404], ["Si", 0.499, 0.8337, 0.5398], ["Si", 0.4987, 0.3327, 0.5407], ["Si", 0.6661, 0.6675, 0.5392], ["Si", 0.8332, 0.0009, 0.5402], ["Si", 0.6652, 0.1668, 0.5401], ["Si", 0.8344, 0.4993, 0.539], ["Si", 0.0012, 0.8352, 0.5393], ["Si", 0.0005, 0.3318, 0.5403], ["C", 0.1667, 0.5, 0.5264], ["C", 0.3333, 0.8333, 0.5264], ["C", 0.1667, 1.0, 0.5264], ["C", 0.3333, 0.3333, 0.5264], ["C", 0.5, 0.6667, 0.5264], ["C", 0.5, 0.1667, 0.5264], ["C", 0.6667, 0.5, 0.5264], ["C", 0.8333, 0.8333, 0.5264], ["C", 0.6667, 1.0, 0.5264], ["C", 0.8333, 0.3333, 0.5264], ["C", 0.0, 0.6667, 0.5264], ["C", 0.0, 0.1667, 0.5264], ["Si", 0.1667, 0.5, 0.4853], ["Si", 0.3333, 0.8333, 0.4853], ["Si", 0.1667, 1.0, 0.4853], ["Si", 0.3333, 0.3333, 0.4853], ["Si", 0.5, 0.6667, 0.4853], ["Si", 0.5, 0.1667, 0.4853], ["Si", 0.6667, 0.5, 0.4853], ["Si", 0.8333, 0.8333, 0.4853], ["Si", 0.6667, 1.0, 0.4853], ["Si", 0.8333, 0.3333, 0.4853], ["Si", 0.0, 0.6667, 0.4853], ["Si", 0.0, 0.1667, 0.4853], ["C", 0.1667, 0.6667, 0.4716], ["C", 0.3333, 0.0, 0.4716], ["C", 0.1667, 0.1667, 0.4716], ["C", 0.3333, 0.5, 0.4716], ["C", 0.5, 0.8333, 0.4716], ["C", 0.5, 0.3333, 0.4716], ["C", 0.6667, 0.6667, 0.4716], ["C", 0.8333, 0.0, 0.4716], ["C", 0.6667, 0.1667, 0.4716], ["C", 0.8333, 0.5, 0.4716], ["C", 0.0, 0.8333, 0.4716], ["C", 0.0, 0.3333, 0.4716], ["Si", 0.1667, 0.6667, 0.4307], ["Si", 0.3333, 0.0, 0.4307], ["Si", 0.1667, 0.1667, 0.4307], ["Si", 0.3333, 0.5, 0.4307], ["Si", 0.5, 0.8333, 0.4307], ["Si", 0.5, 0.3333, 0.4307], ["Si", 0.6667, 0.6667, 0.4307], ["Si", 0.8333, 0.0, 0.4307], ["Si", 0.6667, 0.1667, 0.4307], ["Si", 0.8333, 0.5, 0.4307], ["Si", 0.0, 0.8333, 0.4307], ["Si", 0.0, 0.3333, 0.4307], ["C", 1.0, 0.5, 0.4171], ["C", 0.1667, 0.8333, 0.4171], ["C", 0.0, 0.0, 0.4171], ["C", 0.1667, 0.3333, 0.4171], ["C", 0.3333, 0.6667, 0.4171], ["C", 0.3333, 0.1667, 0.4171], ["C", 0.5, 0.5, 0.4171], ["C", 0.6667, 0.8333, 0.4171], ["C", 0.5, 1.0, 0.4171], ["C", 0.6667, 0.3333, 0.4171], ["C", 0.8333, 0.6667, 0.4171], ["C", 0.8333, 0.1667, 0.4171], ["Si", 1.0, 0.5, 0.376], ["Si", 0.1667, 0.8333, 0.376], ["Si", 0.0, 0.0, 0.376], ["Si", 0.1667, 0.3333, 0.376], ["Si", 0.3333, 0.6667, 0.376], ["Si", 0.3333, 0.1667, 0.376], ["Si", 0.5, 0.5, 0.376], ["Si", 0.6667, 0.8333, 0.376], ["Si", 0.5, 1.0, 0.376], ["Si", 0.6667, 0.3333, 0.376], ["Si", 0.8333, 0.6667, 0.376], ["Si", 0.8333, 0.1667, 0.376], ["C", 0.1667, 0.6667, 0.3624], ["C", 0.3333, 0.0, 0.3624], ["C", 0.1667, 0.1667, 0.3624], ["C", 0.3333, 0.5, 0.3624], ["C", 0.5, 0.8333, 0.3624], ["C", 0.5, 0.3333, 0.3624], ["C", 0.6667, 0.6667, 0.3624], ["C", 0.8333, 0.0, 0.3624], ["C", 0.6667, 0.1667, 0.3624], ["C", 0.8333, 0.5, 0.3624], ["C", 0.0, 0.8333, 0.3624], ["C", 0.0, 0.3333, 0.3624], ["H", 0.1667, 0.6667, 0.3391], ["H", 0.3333, 0.0, 0.3391], ["H", 0.1667, 0.1667, 0.3391], ["H", 0.3333, 0.5, 0.3391], ["H", 0.5, 0.8333, 0.3391], ["H", 0.5, 0.3333, 0.3391], ["H", 0.6667, 0.6667, 0.3391], ["H", 0.8333, 0.0, 0.3391], ["H", 0.6667, 0.1667, 0.3391], ["H", 0.8333, 0.5, 0.3391], ["H", 0.0, 0.8333, 0.3391], ["H", 0.0, 0.3333, 0.3391], ["Si", 0.9942, 0.5024, 0.9992], ["Si", 0.1656, 0.8317, 0.0091], ["Si", 0.0065, 0.0029, 0.9996], ["Si", 0.1728, 0.3323, 0.0001], ["Si", 0.3318, 0.6649, 0.9997], ["Si", 0.3321, 0.165, 0.0], ["Si", 0.5026, 0.5026, 0.9992], ["Si", 0.6717, 0.8347, 0.9988], ["Si", 0.5021, 0.9955, 0.9993], ["Si", 0.6632, 0.3301, 0.999], ["Si", 0.8345, 0.6703, 0.9998], ["Si", 0.838, 0.1664, 0.9982], ["C", 0.1647, 0.6641, 0.0142], ["C", 0.336, 0.999, 0.0138], ["C", 0.1689, 0.1662, 0.0145], ["C", 0.3356, 0.5013, 0.0136], ["C", 0.5014, 0.8311, 0.0131], ["C", 0.4992, 0.3325, 0.013], ["C", 0.6683, 0.6682, 0.0135], ["C", 0.8373, 0.0011, 0.013], ["C", 0.6681, 0.165, 0.0123], ["C", 0.829, 0.4991, 0.0133], ["C", 0.0005, 0.8344, 0.0147], ["C", 0.0028, 0.3362, 0.012], ["Si", 0.1661, 0.6652, 0.0556], ["Si", 0.3344, 0.0004, 0.0555], ["Si", 0.167, 0.1671, 0.0547], ["Si", 0.3344, 0.5003, 0.0543], ["Si", 0.5011, 0.8328, 0.0541], ["Si", 0.4998, 0.3339, 0.0541], ["Si", 0.6663, 0.6665, 0.0542], ["Si", 0.8341, 0.0006, 0.054], ["Si", 0.6674, 0.1662, 0.0538], ["Si", 0.8315, 0.499, 0.0542], ["Si", 0.9991, 0.8335, 0.0557], ["Si", 0.0, 0.3335, 0.0537], ["C", 0.1667, 0.5, 0.0682], ["C", 0.3333, 0.8333, 0.0682], ["C", 0.1667, 1.0, 0.0682], ["C", 0.3333, 0.3333, 0.0682], ["C", 0.5, 0.6667, 0.0682], ["C", 0.5, 0.1667, 0.0682], ["C", 0.6667, 0.5, 0.0682], ["C", 0.8333, 0.8333, 0.0682], ["C", 0.6667, 1.0, 0.0682], ["C", 0.8333, 0.3333, 0.0682], ["C", 0.0, 0.6667, 0.0682], ["C", 0.0, 0.1667, 0.0682], ["Si", 0.1667, 0.5, 0.1093], ["Si", 0.3333, 0.8333, 0.1093], ["Si", 0.1667, 1.0, 0.1093], ["Si", 0.3333, 0.3333, 0.1093], ["Si", 0.5, 0.6667, 0.1093], ["Si", 0.5, 0.1667, 0.1093], ["Si", 0.6667, 0.5, 0.1093], ["Si", 0.8333, 0.8333, 0.1093], ["Si", 0.6667, 1.0, 0.1093], ["Si", 0.8333, 0.3333, 0.1093], ["Si", 0.0, 0.6667, 0.1093], ["Si", 0.0, 0.1667, 0.1093], ["C", 0.1667, 0.6667, 0.1229], ["C", 0.3333, 0.0, 0.1229], ["C", 0.1667, 0.1667, 0.1229], ["C", 0.3333, 0.5, 0.1229], ["C", 0.5, 0.8333, 0.1229], ["C", 0.5, 0.3333, 0.1229], ["C", 0.6667, 0.6667, 0.1229], ["C", 0.8333, 0.0, 0.1229], ["C", 0.6667, 0.1667, 0.1229], ["C", 0.8333, 0.5, 0.1229], ["C", 0.0, 0.8333, 0.1229], ["C", 0.0, 0.3333, 0.1229], ["Si", 0.1667, 0.6667, 0.1639], ["Si", 0.3333, 0.0, 0.1639], ["Si", 0.1667, 0.1667, 0.1639], ["Si", 0.3333, 0.5, 0.1639], ["Si", 0.5, 0.8333, 0.1639], ["Si", 0.5, 0.3333, 0.1639], ["Si", 0.6667, 0.6667, 0.1639], ["Si", 0.8333, 0.0, 0.1639], ["Si", 0.6667, 0.1667, 0.1639], ["Si", 0.8333, 0.5, 0.1639], ["Si", 0.0, 0.8333, 0.1639], ["Si", 0.0, 0.3333, 0.1639], ["C", 1.0, 0.5, 0.1774], ["C", 0.1667, 0.8333, 0.1774], ["C", 0.0, 0.0, 0.1774], ["C", 0.1667, 0.3333, 0.1774], ["C", 0.3333, 0.6667, 0.1774], ["C", 0.3333, 0.1667, 0.1774], ["C", 0.5, 0.5, 0.1774], ["C", 0.6667, 0.8333, 0.1774], ["C", 0.5, 1.0, 0.1774], ["C", 0.6667, 0.3333, 0.1774], ["C", 0.8333, 0.6667, 0.1774], ["C", 0.8333, 0.1667, 0.1774], ["Si", 1.0, 0.5, 0.2185], ["Si", 0.1667, 0.8333, 0.2185], ["Si", 0.0, 0.0, 0.2185], ["Si", 0.1667, 0.3333, 0.2185], ["Si", 0.3333, 0.6667, 0.2185], ["Si", 0.3333, 0.1667, 0.2185], ["Si", 0.5, 0.5, 0.2185], ["Si", 0.6667, 0.8333, 0.2185], ["Si", 0.5, 1.0, 0.2185], ["Si", 0.6667, 0.3333, 0.2185], ["Si", 0.8333, 0.6667, 0.2185], ["Si", 0.8333, 0.1667, 0.2185], ["C", 0.1667, 0.6667, 0.2322], ["C", 0.3333, 0.0, 0.2322], ["C", 0.1667, 0.1667, 0.2322], ["C", 0.3333, 0.5, 0.2322], ["C", 0.5, 0.8333, 0.2322], ["C", 0.5, 0.3333, 0.2322], ["C", 0.6667, 0.6667, 0.2322], ["C", 0.8333, 0.0, 0.2322], ["C", 0.6667, 0.1667, 0.2322], ["C", 0.8333, 0.5, 0.2322], ["C", 0.0, 0.8333, 0.2322], ["C", 0.0, 0.3333, 0.2322], ["H", 0.1667, 0.6667, 0.2554], ["H", 0.3333, 0.0, 0.2554], ["H", 0.1667, 0.1667, 0.2554], ["H", 0.3333, 0.5, 0.2554], ["H", 0.5, 0.8333, 0.2554], ["H", 0.5, 0.3333, 0.2554], ["H", 0.6667, 0.6667, 0.2554], ["H", 0.8333, 0.0, 0.2554], ["H", 0.6667, 0.1667, 0.2554], ["H", 0.8333, 0.5, 0.2554], ["H", 0.0, 0.8333, 0.2554], ["H", 0.0, 0.3333, 0.2554], ["La", 0.0678, 0.3973, 0.9351], ["La", 0.4469, 0.8133, 0.6628], ["O", 0.8374, 0.3237, 0.6836], ["O", 0.5016, 0.7027, 0.8556], ["O", 0.5081, 0.5081, 0.9637], ["O", 0.0641, 0.448, 0.8567], ["O", 0.6906, 0.3714, 0.6298], ["La", 0.1892, 0.0367, 0.8616], ["O", 0.6791, 0.8412, 0.9635], ["O", 0.3229, 0.4813, 0.8095], ["O", 0.8385, 0.3864, 0.9066], ["O", 0.4906, 0.9857, 0.9638], ["O", 0.6819, 0.1604, 0.8561], ["O", 0.4994, 0.7112, 0.7537], ["O", 0.1893, 0.3356, 0.6306], ["O", 0.3393, 0.1685, 0.6321], ["O", 0.0712, 0.5926, 0.7087], ["O", 0.5988, 0.0988, 0.7207], ["Y", 0.3664, 0.3606, 0.6621], ["La", 0.737, 0.7276, 0.8699], ["O", 0.3359, 0.2814, 0.8685], ["La", 0.3536, 0.2577, 0.7992], ["La", 0.9244, 0.9896, 0.7956], ["O", 0.7728, 0.0273, 0.7609], ["O", 0.6671, 0.9243, 0.9052], ["La", 0.9494, 0.5607, 0.6663], ["O", 0.3126, 0.6632, 0.9649], ["La", 0.4842, 0.7013, 0.9304], ["N", 0.0677, 0.6458, 0.7857], ["O", 0.3122, 0.4635, 0.7021], ["N", 0.6144, 0.5228, 0.9025], ["O", 0.9688, 0.8639, 0.8957], ["Y", 0.8785, 0.9696, 0.9307], ["La", 0.0385, 0.6373, 0.8756], ["La", 0.2736, 0.9205, 0.9376], ["O", 0.3732, 0.3123, 0.7498], ["O", 0.2967, 0.8437, 0.7465], ["O", 0.5872, 0.3705, 0.8152], ["O", 0.3281, 0.1453, 0.9652], ["La", 0.3842, 0.1043, 0.7249], ["La", 0.602, 0.1953, 0.6638], ["O", 0.3257, 0.6612, 0.6297], ["N", 0.4894, 0.8965, 0.8066], ["La", 0.303, 0.4751, 0.8625], ["Y", 0.5309, 0.9329, 0.7577], ["La", 0.8105, 0.5692, 0.798], ["Y", 0.2583, 0.8772, 0.8004], ["Y", 0.1567, 0.232, 0.7271], ["O", 0.9849, 0.162, 0.8307], ["La", 0.2481, 0.595, 0.7371], ["La", 0.4549, 0.9137, 0.8654], ["La", 0.8385, 0.2664, 0.7337], ["O", 0.0215, 0.9984, 0.965], ["Y", 0.5198, 0.7043, 0.8063], ["N", 0.4276, 0.0914, 0.9063], ["La", 0.3768, 0.3202, 0.9297], ["O", 0.8103, 0.3265, 0.787], ["O", 0.6394, 0.7626, 0.6881], ["O", 0.6569, 0.3243, 0.9631], ["O", 0.01, 0.4763, 0.629], ["O", 0.9347, 0.1394, 0.7075], ["Y", 0.1557, 0.9714, 0.6596], ["O", 0.5302, 0.3464, 0.6914], ["Y", 0.7631, 0.7605, 0.6515], ["O", 0.147, 0.0123, 0.8102], ["O", 0.0845, 0.3571, 0.7543], ["O", 0.828, 0.5804, 0.8516], ["La", 0.553, 0.528, 0.7262], ["O", 0.2078, 0.1626, 0.6867], ["O", 0.2039, 0.8207, 0.8481], ["O", 0.279, 0.7564, 0.904], ["O", 0.9778, 0.1767, 0.9067], ["O", 0.1336, 0.7997, 0.63], ["O", 0.531, 0.5266, 0.6314], ["O", 0.4394, 0.1016, 0.7756], ["O", 0.1871, 0.3252, 0.9652], ["O", 0.8492, 0.6915, 0.9652], ["O", 0.411, 0.1002, 0.8379], ["La", 0.814, 0.8972, 0.7241], ["La", 0.9808, 0.2178, 0.659], ["N", 0.7875, 0.6643, 0.7499], ["O", 0.4956, 0.9961, 0.6298], ["O", 0.8457, 0.1662, 0.9625], ["La", 0.6609, 0.14, 0.9283], ["La", 0.5907, 0.3317, 0.8679], ["La", 0.0345, 0.7586, 0.7363], ["O", 0.7516, 0.7701, 0.8163], ["O", 0.3441, 0.9648, 0.6826], ["O", 0.986, 0.5184, 0.9642], ["N", 0.9687, 0.9784, 0.6343], ["La", 0.055, 0.4273, 0.8017], ["O", 0.9413, 0.7817, 0.6833], ["O", 0.7993, 0.1565, 0.6292], ["O", 0.2929, 0.4739, 0.9125], ["Y", 0.9008, 0.2218, 0.8673], ["Y", 0.609, 0.1593, 0.8096], ["Y", 0.7696, 0.516, 0.9363], ["O", 0.6428, 0.838, 0.629], ["O", 0.0613, 0.0051, 0.7458]]}, "definitions": "The barrier for holes is the channel's valence edge less the insulator's, and that for electrons is the insulator's conduction edge less the channel's. By our own rule, the glass's valence edge passes over one filled level for every 20 anions, which in oxides usually puts it 0.2 to 0.7 eV under the highest, and with nitrogen can put it further. Its conduction edge passes over up to as many empty levels that are spread over fewer than ten atoms.", "notes_on_the_results": {"caveats": ["Half or more of this design's stacks partly crystallised, so its mean barriers aren't those of a wholly amorphous insulator."]}, "run_times": ["r²SCAN and HSE06 on the channel's crystal (8 atoms): 8 s on 16 vCPUs (Intel Xeon).", "melt, quench and vibrations of the glass with PET-MAD, 6 runs (97 atoms): 717 to 2,381 s each on 4 vCPUs (AMD EPYC, Intel Xeon).", "r²SCAN relaxation of the glass in the DFT code, 6 runs (97 atoms): 294 to 892 s each on 16 vCPUs (AMD EPYC, Intel Xeon).", "levels of the glass in the DFT code, once with HSE06 and twice with dielectric-dependent PBE0, 6 runs (97 atoms): 298 to 905 s each on 16 vCPUs (AMD EPYC, Intel Xeon).", "melt and quench of the insulator on the channel with PET-MAD, 10 runs (267 atoms): 892 to 1,541 s each on 16 vCPUs (AMD EPYC, Intel Xeon).", "r²SCAN relaxation of the stack in the DFT code, 10 runs (363 atoms): 247 to 696 s each on 16 vCPUs (AMD EPYC, Intel Xeon)."]}